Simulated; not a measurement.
{"formula": "Sr3B6O11F2", "space_group": "P2_1", "property": "point defect", "of": {"defect": "O vacancy", "site": ["O", "2a", 0.3075, 0.0237, 0.692]}, "method": {"name": "DD-RSH-CAM supercell at one k-point, with the atoms held where r²SCAN left them after a search in PBEsol, and corrected for its size", "program": "VASP 6.6.1, with our DFT code for the band gap and the permittivities, and pydefect 0.10.1 for the correction", "known_error": "Seven anion vacancies' levels were 0.2 eV from measured ones on average."}, "notes": ["In our tests on nine oxides of Zn, Cd or main-group metals, DD-RSH-CAM's gap was always wider than the measured one, by 0.7 eV on average. So this gap may be too wide, and levels may lie nearer one edge or both than is given.", "The remaining notes are on the crystal's structure and ground state.", "The gap in r²SCAN is typically 20 to 30% too narrow, by our tests."], "caution": "Some of these results are doubtful; see the notes after them.", "values": {"host_band_gap_eV": 9.82, "stable_charges": [2, 0], "further_charges_may_be_stable": true, "transition_levels": [{"charges": "+2/0", "above_valence_band_eV": 5.58, "below_conduction_band_eV": 4.25}]}, "structure": {"cell": {"a": 6.386, "b": 8.251, "c": 9.391, "beta": 101.55}, "sites": [["Sr", "2a", 0.0192, 0, 0.2369], ["Sr", "2a", 0.4354, 0.6391, 0.4683], ["Sr", "2a", 0.4536, 0.1555, 0.9474], ["B", "2a", 0.0094, 0.3154, 0.4439], ["B", "2a", 0.0698, 0.6382, 0.1436], ["B", "2a", 0.1044, 0.8607, 0.9369], ["B", "2a", 0.1078, 0.0988, 0.6272], ["B", "2a", 0.27, 0.3782, 0.2101], ["B", "2a", 0.3289, 0.8543, 0.7334], ["O", "2a", 0.0135, 0.1935, 0.7277], ["O", "2a", 0.0518, 0.4772, 0.4487], ["O", "2a", 0.0779, 0.0367, 0.9571], ["O", "2a", 0.0881, 0.292, 0.1628], ["O", "2a", 0.136, 0.7843, 0.079], ["O", "2a", 0.1622, 0.2111, 0.5148], ["O", "2a", 0.1809, 0.7518, 0.6281], ["O", "2a", 0.2726, 0.5435, 0.2003], ["O", "2a", 0.2959, 0.8265, 0.8785], ["O", "2a", 0.3075, 0.0237, 0.692], ["O", "2a", 0.4518, 0.295, 0.2727], ["F", "2a", 0.3357, 0.4404, 0.9021], ["F", "2a", 0.3722, 0.9209, 0.3884]], "relaxed_in": "r²SCAN", "starting_structure": "a measured one from the Crystallography Open Database"}, "ground_state": {"method": "r²SCAN", "program": "our DFT code", "energy_above_hull_meV_per_atom": 0, "magnetic_order": "none"}, "notes_on_the_results": {"notes": ["Charges from +2 to 0 were calculated, in a supercell of 88 atoms whose images lie 10.2 Å apart. There, at one mean-value k-point, away from Γ, VASP relaxed nine defect structures with PBEsol, and then, with r²SCAN, the best at each charge that the defect held. A relaxation stops, often at its first step in the second functional, once it is predicted to gain under 4 meV more in the first or 8 meV in the second, and that gain is counted. One that runs out of steps may have up to 50 meV left. The size correction (after Kumagai and Oba) uses a static permittivity of 7.3 to 8.6 by axis. Of three sites it is on the one that is lowest at a charge of +2, by 0.06 and 0.88 eV in PBEsol. Its other charges were started only there, and on another site its levels may differ. Of the eleven sites that O has, only three were calculated.", "VASP then ran DD-RSH-CAM on three of the defect's structures and on the perfect cell, with the atoms held. Those are the states that were stable in r²SCAN or might become so, and the hybrid hasn't tested any other charge. The valence-band top is the perfect cell's highest level, moved by r²SCAN's step from its k-point to the true top, and the gap of 9.8 eV is DD-RSH-CAM's by our DFT code. DD-RSH-CAM's share of exact exchange falls from 100% at short range to 38% at long range, which is the inverse of the crystal's electronic permittivity, and is half way between at 0.3 Å.", "As the Fermi level rises through the gap, the defect's charge goes from +2 to 0. (+2/0) lies 5.58 eV above the valence-band top and 4.25 eV below the conduction-band bottom. It takes more than one electron at once (negative U), and there the charge +1 lies 0.39 eV higher. No negative state was found to be stable in the gap.", "Counting from the valence-band top, the study from r²SCAN's energies, in HSE06's gap of 7.2 eV, has (+2/0) at 3.58 eV. That puts (+2/0) 3.66 eV below HSE06's conduction-band bottom.", "At a charge of +2, its 2 nearest B (at first 1.44 Å away) move about 0.4 Å outwards. At a charge of 0, its 2 nearest B (at first 1.44 Å away) move about 0.25 Å inwards.", "No run was made at a negative charge, since the search stops where PBEsol shows no level of the defect's own for more electrons, so such a state isn't ruled out.", "The study in r²SCAN has these doubts, which the hybrid hasn't tested. With the Fermi level at the conduction-band bottom, F on O's site and a distant vacancy of F together cost 1.1 eV less, so there this vacancy may turn into such a pair."]}, "run_times": {"this_property": ["Our DFT code, r²SCAN DFPT permittivity and Born charges with their ground state (44 atoms, 24 k-points, further k-points of its own for the field's response): 38 s on 16 vCPUs (AMD EPYC).", "Our DFT code, RPA@r²SCAN dielectric matrix at one q-point with its ground state (44 atoms, 2 k-points, 2,022 empty bands, 150 eV screening cutoff): 2.1 min on 16 vCPUs (Intel Xeon).", "Our DFT code, DD-RSH-CAM single point (44 atoms, 12 k-points): 2.1 min on 16 vCPUs (Intel Xeon).", "Our DFT code, r²SCAN single point (44 atoms, 24 k-points): 37 s on 4 vCPUs (Intel Xeon 6975P-C).", "Our DFT code, HSE06 single point (44 atoms, 12 k-points): 64 s on 16 vCPUs (AMD EPYC).", "Our DFT code, r²SCAN single point with band energies (44 atoms, 36 k-points, bands at 4 k-points): 10 s on 16 vCPUs (AMD EPYC).", "Our DFT code, r²SCAN DFPT Γ-point phonons, permittivity and Born charges with their ground state (44 atoms, 24 k-points, further k-points of its own for the field's response): 3.6 min on 16 vCPUs (AMD EPYC).", "pydefect, finite-size charge corrections, 10 runs: 1 to 3 s each on 4 vCPUs, summing to 19 s.", "Its runs, timed or not, include those on the perfect crystal, and the semilocal search for the defect's structures."]}}